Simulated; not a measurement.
{"formula": "Mg2TeS", "space_group": "I-42d", "property": "large polarons", "method": {"name": "r²SCAN+rVV10, by Fröhlich's model and Feynman's solution of it, from the band masses, the Born charges and the vibrations at Γ, with the response to a field in r²SCAN", "program": "dft", "known_error": "In our tests on six simple semiconductors and halides, the electrons' coupling lay within 20% of the value that follows from measurements in five (listed by Devreese, arXiv:cond-mat/0004497) and was half of it in CuCl (whose measured phonon we took from memory), and holes, edges of d or f bands and compounds of Pb, Bi or Po weren't tested."}, "notes": ["Spin–orbit coupling is left out. Where an edge is made of the levels of Te, other than s levels, it can change that carrier's mass severalfold, and the other values change with the mass.", "Masses are in electron masses, at the polar phonons' energy from each band edge, and α is the Fröhlich coupling. The model leaves out short-range forces, which can trap a carrier whatever its α.", "Here k is in the reciprocal vectors of the cell that is given.", "The remaining notes are on the crystal's structure and ground state.", "The gap in r²SCAN+rVV10 is typically 20 to 30% too narrow, by our tests.", "With spin–orbit coupling a gap in r²SCAN+rVV10 is usually too narrow, so it needn't be nearer the real one than the gap without."], "caution": "The crystal's structure or ground state is in some doubt; see the notes after the results.", "structure": {"cell": {"a": 6.052, "c": 11.97}, "sites": [["Mg", "8d", 0.2935, 0.25, 0.125], ["Te", "4a", 0, 0, 0], ["S", "4b", 0, 0, 0.5]], "relaxed_in": "r²SCAN+rVV10", "starting_structure": "a calculated one from the Alexandria database"}, "values": {"electron_frohlich_coupling": 0.673, "electron_polaron_binding_meV": 30, "electron_polaron_mass_m_e": 0.26, "hole_frohlich_coupling": null, "hole_polaron_binding_meV": null, "hole_polaron_mass_m_e": null, "mean_longitudinal_polar_phonon_meV": 44}, "ground_state": {"method": "r²SCAN+rVV10", "program": "dft", "energy_above_hull_meV_per_atom": 55, "magnetic_order": "none"}, "notes_on_the_results": {"notes": ["ε∞ is 4.52 and ε₀ is 7.06, and 1/ε∞ − 1/ε₀, as a mean over directions, is 0.0796. The longitudinal polar modes that screen most lie between 33 and 48 meV.", "Electrons, at Γ: the conductivity mass is 0.23, and α uses ⟨√m⟩² = 0.23. Summed over the polar modes, α is 0.67, and with a mean phonon of 44 meV the length √(ħ/2mω) is 19.4 Å. The polaron is bound by 29.9 meV, and its mass is 0.26. Another valley at a point near k = (0, 0, 0.98), 0.08 eV further from the gap, is left out.", "Holes, at Γ: the conductivity mass is 2.6, and α uses ⟨√m⟩² = 2.8. Summed over the polar modes, α is 2.35, and with a mean phonon of 44 meV the length √(ħ/2mω) is 5.6 Å. The polaron is bound by 107 meV, and its mass is 4.9. With the band's anisotropy, the coupling adds to the polaron's mass, to first order, as α = 3.18 would in a round band. By direction and band, the masses run from about 0.33 to 11 or more, so one mass stands for them only roughly. So heavy a carrier, with so short a length, may really be a small polaron, which this model doesn't describe. The conductivity mass and the polaron's mass are unsure, since they depend on how the band is interpolated and averaged between the calculated directions. None of these numbers for the holes counts as a value, since in some directions their band turns back short of the energy at which its mass is fitted, so that the fitted masses jump from one direction to the next.", "Each band within 0.12 eV of an edge is calculated out to 0.4 Å⁻¹ from it, and interpolated smoothly between the calculated directions. The conductivity mass is from the carriers' mean squared speed in those bands, by Boltzmann's weights. Their kT is set to two fifths of the phonons' energy, so that a parabolic band's current would be carried at that energy.", "For the coupling and the range of masses, a band is taken as a parabola in each direction, which understates α and the polaron's mass where it flattens further out. Where it doesn't reach the phonons' energy, the parabola is fitted where it comes nearest to that, and is rough. In the coupling, a split-off band counts by its Boltzmann factor at 300 K, or is left out if it's over 0.04 eV away and flat in some direction. A polaron's mass is the conductivity mass times the factor that Feynman's whole solution gives for the ellipsoid that best fits its band.", "The remaining notes are on the crystal's structure and ground state.", "Learned potentials relaxed some other structures of this formula and put them higher, and DFT didn't calculate them, so one may still be lower."]}, "run_times": {"this_property": ["r²SCAN+rVV10 finite-difference Γ-point phonons with their ground state (8 atoms, 75 k-points): 27 s on 16 vCPUs (AMD EPYC).", "r²SCAN DFPT permittivity and Born charges with their ground state (8 atoms, 75 k-points, further k-points of its own for the field's response): 27 s on 4 vCPUs (Intel Xeon 6975P-C).", "r²SCAN+rVV10 single point with band energies, 4 runs (8 atoms, 75 k-points): from 8 s (bands at 9 k-points) to 20 s (bands at 49 k-points) on 4 vCPUs (AMD EPYC), summing to 51 s.", "Together these used 12 vCPU-minutes."]}}